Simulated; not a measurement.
{"formula": "C12H11ClN4O4", "space_group": "P-1", "property": "effective masses", "method": {"name": "r²SCAN+rVV10 without spin–orbit coupling or phonons, as the bare bands' conductivity masses, averaged over each edge's carriers at 300 K", "program": "The DFT code and BoltzTraP2 26.3.1"}, "notes": ["A carrier's mass is the harmonic mean over directions.", "The distance to the next band is the least at one k-point, among the states within 0.1 eV of the edge.", "A density-of-states mass gives the effective density of states at 300 K, and can lie under the conductivity mass where a band isn't parabolic.", "Values are capped at 50 mₑ. A heavier mass is only rough, and the interpolation's noise can make it far too light.", "Coordinates of k are in the reciprocal axes of the conventional cell."], "caution": "The crystal's structure or ground state is in some doubt; see the notes after the results.", "structure": {"cell": {"a": 6.897, "b": 6.996, "c": 13.331, "alpha": 83.27, "beta": 79.15, "gamma": 86.91}, "sites": [["C", "2i", 0.0022, 0.0463, 0.2431], ["C", "2i", -0.0001, 0.1606, 0.5911], ["C", "2i", 0.0366, 0.3661, 0.8241], ["C", "2i", 0.0935, 0.2772, 0.9133], ["C", "2i", 0.0948, 0.7466, 0.4846], ["C", "2i", 0.1073, 0.9464, 0.3235], ["C", "2i", 0.1571, 0.5639, 0.1651], ["C", "2i", 0.2177, 0.6606, 0.9946], ["C", "2i", 0.2971, 0.7669, 0.4741], ["C", "2i", 0.2971, 0.1942, 0.9127], ["C", "2i", 0.3112, 0.9612, 0.3139], ["C", "2i", 0.4073, 0.8731, 0.3901], ["H", "2i", 0.0146, 0.6621, 0.5511], ["H", "2i", 0.0453, 0.1628, 0.0995], ["H", "2i", 0.1373, 0.3803, 0.7515], ["H", "2i", 0.1577, 0.1721, 0.5838], ["H", "2i", 0.2952, 0.0371, 0.9195], ["H", "2i", 0.2988, 0.7343, 0.8404], ["H", "2i", 0.3554, 0.2335, 0.9778], ["H", "2i", 0.3938, 0.0437, 0.2474], ["H", "2i", 0.3954, 0.2436, 0.8415], ["H", "2i", 0.4758, 0.5983, 0.9028], ["H", "2i", 0.4356, 0.1127, 0.6162], ["O", "2i", 0.1208, 0.095, 0.1556], ["O", "2i", 0.1771, 0.9218, 0.741], ["O", "2i", 0.3042, 0.5645, 0.6233], ["O", "2i", 0.4259, 0.2968, 0.4521], ["N", "2i", 0.0335, 0.7379, 0.9968], ["N", "2i", 0.2839, 0.5718, 0.0778], ["N", "2i", 0.3445, 0.6731, 0.9053], ["N", "2i", 0.3983, 0.6718, 0.5542], ["Cl", "2i", 0.2483, 0.46, 0.2719]], "relaxed_in": "r²SCAN+rVV10", "starting_structure": "a measured one from the Crystallography Open Database"}, "values": {"electron_mass_mₑ": 5.0, "electron_masses_by_direction_mₑ": {"at 16° from [110]": 2.0, "at 15° from [1−10]": 9.2, "normal to the ab plane": "over 50"}, "electron_density_of_states_mass_mₑ": 5.1, "effective_density_of_conduction_states_at_300_K_per_cm3": 2.9e+20, "conduction_bottom_at": "zone-boundary point k = (0, 0, 0.5)", "distance_to_the_next_conduction_band_eV": 0.11, "hole_mass_mₑ": 14, "hole_masses_by_direction_mₑ": {"at 3° from a": 5.2, "along b": 45, "normal to the ab plane": "over 50"}, "hole_density_of_states_mass_mₑ": 8.8, "effective_density_of_valence_states_at_300_K_per_cm3": 6.5e+20, "valence_top_at": "zone-boundary point k = (0, 0.5, 0.5)", "distance_to_the_next_valence_band_eV": 0.29}, "ground_state": {"method": "r²SCAN+rVV10", "program": "dft", "energy_above_hull_meV_per_atom": 309, "magnetic_order": "none"}, "notes_on_the_results": {"notes": ["Electrons, whose edge lies at the zone-boundary point k = (0, 0, 0.5): 2.04 mₑ at 16° from [110], 9.20 at 15° from [1−10] and 150 normal to the ab plane, with a harmonic mean of 4.95. Their density-of-states mass, with all bands and valleys, is 5.07 mₑ. At the edge's own wavevector, the next band lies 0.34 eV higher. Among the states within 0.1 eV of the edge, that vertical distance falls to about 0.11 eV.", "Holes, whose edge lies at the zone-boundary point k = (0, 0.5, 0.5): 5.21 mₑ at 3° from a, 45.1 along b and 1300 normal to the ab plane, with a harmonic mean of 14.0. Their density-of-states mass, with all bands and valleys, is 8.76 mₑ. At the edge's own wavevector, the next band lies 0.49 eV lower. Among the states within 0.1 eV of the edge, that vertical distance falls to about 0.29 eV.", "The remaining notes are on the crystal's structure and ground state.", "Its volume ends 8% smaller than in the measured structure from which it began. The calculation leaves out thermal and zero-point expansion.", "In our tests on crystals of molecules, so narrow a gap in r²SCAN+rVV10 was typically 25 to 40% narrower than HSE06's, which may itself be too narrow."], "on_the_method": {"known_error": "We have no test on crystals of molecules or on bands as narrow as its electrons' and holes', whose masses depend strongly on the functional, and whose real carriers often hop as small polarons."}}, "run_times": {"this_property": ["r²SCAN+rVV10 single point with band energies, 4 runs (64 atoms, 18 k-points): from 11 s (bands at 50 k-points) to 2.5 min (bands at 288 k-points) on 16 vCPUs, summing to 6.6 min.", "BoltzTraP2, band interpolation and Boltzmann transport (64 atoms, 4 bands, 298 irreducible k-points): 2 s on 4 vCPUs (AMD EPYC).", "Together these used 1.8 vCPU-hours."]}}